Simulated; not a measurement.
{"formula": "CsBe2(BO3)F2", "space_group": "R32", "property": "Raman spectrum", "method": {"name": "harmonic modes at Γ, from force constants, Born charges and Raman tensors by perturbation theory in r²SCAN, with Placzek's formula for a powder's areas at 532 nm and 300 K, off resonance", "program": "The DFT code, with our own scripts for the modes, their symmetries and their areas", "known_error": "In our tests on 40 insulators, half of 110 measured Raman lines were met within 1.4%, and nine in ten within 7%; the line of largest area was the one that is measured strongest in 8 of 10 crystals (whose spectra we took from memory), and no efficiency was set against a measured one."}, "notes": ["Strongest means of largest area. Widths aren't calculated, and a narrow line may stand taller.", "Only a few kinds of bond are examined in naming a mode's motion, so it may also stretch others.", "Stability away from Γ wasn't calculated.", "The remaining notes are on the crystal's structure and ground state.", "The gap in r²SCAN is typically 20 to 30% too narrow, by our tests."], "caution": "Some of these results are doubtful; see the notes after them.", "values": {"lines_allowed_by_symmetry": 11, "strongest_line_cm-1": 984, "strongest_line_percent_of_area": 25, "strongest_line_efficiency_1e-9_per_cm_per_sr": 4.8, "total_efficiency_1e-9_per_cm_per_sr": 20, "lines": [{"frequency_cm-1": 70, "symmetry": "E", "area_percent_of_strongest": 60, "kinetic_energy_and_motion": "O 43%, Cs 36%"}, {"frequency_cm-1": 132, "symmetry": "E", "area_percent_of_strongest": 84, "kinetic_energy_and_motion": "F 66%, O 23%"}, {"frequency_cm-1": 214, "symmetry": "E", "area_percent_of_strongest": 32, "kinetic_energy_and_motion": "F 91%"}, {"frequency_cm-1": 349, "symmetry": "A1", "area_percent_of_strongest": 95, "kinetic_energy_and_motion": "F 79%, Be 21%"}, {"frequency_cm-1": 354, "symmetry": "E", "area_percent_of_strongest": 11, "kinetic_energy_and_motion": "O 71%, F 23%"}, {"frequency_cm-1": 654, "symmetry": "E", "area_percent_of_strongest": 18, "kinetic_energy_and_motion": "Be 72%, O 21%"}, {"frequency_cm-1": 738, "symmetry": "E", "area_percent_of_strongest": "<1", "kinetic_energy_and_motion": "Be 82%, O 17%"}, {"frequency_cm-1": 786, "symmetry": "E", "area_percent_of_strongest": 2, "kinetic_energy_and_motion": "O 74%, Be 22%"}, {"frequency_cm-1": 868, "symmetry": "A1", "area_percent_of_strongest": 3, "kinetic_energy_and_motion": "Be 75%, F 21%"}, {"frequency_cm-1": 984, "symmetry": "A1", "area_percent_of_strongest": 100, "kinetic_energy_and_motion": "O 96%"}, {"frequency_cm-1": 1297, "symmetry": "E", "area_percent_of_strongest": "<1", "kinetic_energy_and_motion": "B 74%, O 25%; stretches B–O"}], "optical_modes_by_where_symmetry_allows_them": {"Raman": "3A1", "infrared": "5A2", "Raman and infrared": "8E"}, "mean_electronic_permittivity": 2.24}, "structure": {"cell": {"a": 4.459, "c": 21.36}, "sites": [["Cs", "3a", 0, 0, 0], ["Be", "6c", 0, 0, 0.1925], ["B", "3b", 0, 0, 0.5], ["O", "9e", 0.3079, 0, 0.5], ["F", "6c", 0, 0, 0.2642]], "relaxed_in": "r²SCAN", "starting_structure": "a measured one from the Crystallography Open Database"}, "ground_state": {"method": "r²SCAN", "program": "dft", "energy_above_hull_meV_per_atom": 0, "magnetic_order": "none"}, "notes_on_the_results": {"notes": ["The line at 349 cm⁻¹ is 95% as strong as the strongest, so a small error could make them change places.", "In the vibration at 984 cm⁻¹, with the largest move of an atom taken as 0.1 Å, the first-order changes of length include +0.10 Å for B–O (1.37 Å long), +0.04 Å for Be–F (1.53 Å long) and −0.06 Å for Be–O (1.64 Å long).", "Polar modes are given at their transverse frequencies, with only the Raman area that is scattered within about 15 cm⁻¹ of those. Their longitudinal and oblique waves scatter at other frequencies, up to 1380 cm⁻¹, and are left out of the lines, the total and the shares."]}, "run_times": {"this_property": ["r²SCAN DFPT Γ-point phonons, permittivity and Born charges with their ground state (9 atoms, 108 k-points, further k-points of its own for the field's response): 13 s on 16 vCPUs (AMD EPYC).", "r²SCAN DFPT Raman tensors and χ⁽²⁾ with their ground state (9 atoms, 4×4×4 k-mesh, further k-points of its own for the field's response): 16 s on 16 vCPUs (AMD EPYC).", "Together these used 7.7 vCPU-minutes."]}}